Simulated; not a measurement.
{"formula": "CsPbF5", "space_group": "Imma", "property": "spin–orbit splittings at the band edges", "method": {"name": "r²SCAN with spin–orbit coupling", "program": "dft", "known_error": "In our tests on 11 semiconductors with no atom heavier than tellurium, r²SCAN's split-off energies were typically 5% under the measured ones (in Carrier and Wei, arXiv:cond-mat/0403409), while its gaps are usually too narrow, and its spin splittings have had only one test against measurement (Sakano et al., arXiv:1205.3005)."}, "notes": ["The bands, and so the gap, were made self-consistent with spin–orbit coupling, with no atom moved.", "The crystal has an inversion, which with time reversal keeps every level twofold, so no band's spins are split.", "Coordinates of k are in the reciprocal axes of the conventional cell.", "The remaining notes are on the crystal's structure and ground state.", "The gap of a halide in r²SCAN is typically 25 to 35% too narrow, by our tests."], "values": {"r²SCAN_gap_without_the_coupling_eV": 3.73, "r²SCAN_gap_with_the_coupling_eV": 3.76, "valence_top_at": "zone-boundary point k = (0, 1, 0)", "conduction_bottom_at": "Γ", "valence_spin_splitting_meV": 0, "valence_spin_splitting_coefficient_α_eV_Å": 0, "conduction_spin_splitting_meV": 0, "conduction_spin_splitting_coefficient_α_eV_Å": 0}, "structure": {"cell": {"a": 8.481, "b": 8.548, "c": 8.423}, "sites": [["Cs", "4e", 0, 0.25, 0.7213], ["Pb", "4c", 0.25, 0.25, 0.25], ["F", "4e", 0, 0.25, 0.3142], ["F", "8g", 0.25, 0.0116, 0.25], ["F", "8i", 0.2047, 0.25, 0.0129]], "relaxed_in": "r²SCAN", "starting_structure": "a calculated one from the Alexandria database"}, "ground_state": {"method": "r²SCAN", "program": "dft", "energy_above_hull_meV_per_atom": 8, "magnetic_order": "none"}, "notes_on_the_results": {"notes": ["Without the coupling, neither edge is a threefold level that lies clear of the other bands, so no split-off energy is given.", "The remaining notes are on the crystal's structure and ground state.", "The crystal's relaxation began in space group C2/c with 14 atoms in the primitive cell, and ended within 0.03 Å of the higher symmetry of space group Imma.", "Another structure of this formula, one built by analogy with a form of CsTbF₅, in space group Cmce, lies 7 meV per atom below the crystal."]}, "run_times": {"this_property": ["r²SCAN+SOC single point with band energies (14 atoms, 3×3×3 k-mesh, with a search for the band edges over many further k-points): 23 s on 16 vCPUs (Intel Xeon)."]}}